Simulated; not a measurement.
{"formula": "MnNiGe", "space_group": "P6_3/mmc", "property": "surface energy and work function", "of": {"face": "(1 0 -1 0)", "termination": "NiGe, with 2 Mn at 1.17 Å beneath it as cut"}, "method": {"name": "r²SCAN on a slab", "program": "dft", "known_error": "In our r²SCAN tests on four faces of Fe and Ni, work functions were 0.25 to 1.0 eV too low, and Fe's mean surface energy matched measurement; other magnets' are untested."}, "notes": ["The slab was started in the crystal's magnetic order, and no other was tried at the face.", "The surface stress is rough: in our test on one face of a metal, it went from 0.8 to 1.9 N/m with the mesh and the thickness.", "The moments are sizes, for each element's outermost atoms, however deep those lie. Each is within a sphere whose radius is about 0.4 of its atom's shortest bond, so a change in that bond at the face changes the value by that alone.", "The cut breaks 18.1 Mn–Ge (2.73 Å), 18.1 Mn–Ni (2.75 Å) and 18.1 Ni–Ge (2.35 Å) bonds per nm², for the two new faces together.", "The slab is bare and stoichiometric. A learned potential (PET-OMat) chose its cut and starting positions, from which r²SCAN relaxed it. A reconstruction may have been missed, and no other thickness was tried.", "The remaining notes are on the crystal's structure and ground state.", "A non-collinear magnetic order, of which none was calculated, may be lower.", "r²SCAN can give a metal moments that are too large, or that the real one lacks, and can choose the wrong order.", "r²SCAN's large moments on Mn made several metals' volumes over 5% too large in our tests."], "caution": "The crystal's structure or ground state is in some doubt; see the notes after the results.", "structure": {"cell": {"a": 4.066, "c": 5.476}, "sites": [["Mn", "2a", 0, 0, 0], ["Ni", "2c", "1/3", "2/3", 0.25], ["Ge", "2d", "1/3", "2/3", 0.75]], "relaxed_in": "r²SCAN", "starting_structure": "a calculated one from the Materials Project", "slab": {"atoms": 24, "thickness_A": 14.2, "surface_cell": {"a": 4.04, "b": 5.48, "gamma": 90.0}}}, "values": {"surface_energy_J_per_m2": 1.76, "work_function_eV": 4.89, "tensile_surface_stress_averaged_over_directions_N_per_m": 3.6, "outer_atoms_move_out_from_slab_middle_A": {"Ge": 0.04, "Ni": -0.05}, "moment_within_spheres_of_topmost_atoms_μB": {"Mn": 3.84}, "their_moment_within_spheres_in_the_crystal_μB": {"Mn": 3.76}}, "ground_state": {"method": "r²SCAN", "program": "dft", "energy_above_hull_meV_per_atom": 39, "magnetic_order": "antiferromagnetic"}, "notes_on_the_results": {"notes": ["Another cut of this face gives 1.77 J/m².", "The remaining notes are on the crystal's structure and ground state.", "The crystal lies 39 meV per atom above another structure of this formula, one from our own calculations in space group P-62m.", "In its magnetic order, a distortion strains the crystal by up to 0.6% and shifts atoms by up to 0.02 Å, which is averaged out in the structure that is given."]}, "run_times": {"this_property": ["The learned potential PET-OMat, first guess at the structure, which DFT may not use (12 atoms): 11 s on 4 vCPUs (AMD EPYC).", "The learned potential PET-OMat, screening and relaxations of candidate slabs, 3 runs (at most 96 atoms): from 51 s (1 face) to 3.3 min (13 faces) on 16 vCPUs (AMD EPYC), summing to 5.2 min.", "r²SCAN relaxation in a fixed cell, 5 runs (spin-polarised, cell with vacuum): from 35 s (24 atoms, 63 k-points, 4 steps) to 3.1 min (36 atoms, 45 k-points, 7 steps) on 16 vCPUs (AMD EPYC), summing to 8.4 min.", "r²SCAN single point, 9 runs (spin-polarised): from 31 s (12 atoms, 1,344 k-points) to 2.3 min (36 atoms, 98 k-points, cell with vacuum) on 16 vCPUs (AMD EPYC), summing to 11 min.", "Together these used 6.6 vCPU-hours.", "These runs were for 5 cuts of its faces together."]}}